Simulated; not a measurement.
{"formula": "SrIrN", "space_group": "P4_2/mmc", "property": "orbital make-up of the electronic states", "method": {"name": "r²SCAN, with Löwdin's projections of the states", "program": "our DFT code", "known_error": "In our tests on 61 crystals, our DFT code and VASP agreed within 0.05 eV on a centre and 1 point on a share nine times in ten, but another choice of orbitals often changes a share by 10 to 60% of itself, and typically moves a centre by 0.1 eV, or by 0.3 for an early metal's d and 0.7 for a metal's p."}, "notes": ["Our DFT code projects the states on free atoms' orbitals, made orthogonal by Löwdin's method, and our own script averages over energy, so counts and shares are approximate.", "A shell's centre is the mean energy of the middle 80% of its filled states, over all its element's atoms, and its marks are the means around their 10% and 90% points. Its count includes its share of the bonds, so a formally empty shell has one too.", "What a shell has below the lowest energy that is counted, as in the 2s bands of N, O and F, is left out, so its count can be short.", "Energies are from the Fermi level, and states are counted down to −12 eV. A shell may have gaps between its marks, so its centre is a mean and needn't be a level. Weight in a distant band can pull a mark far out, and the centre too.", "Densities of states are of both spins, and are converged to about 5%, except beside narrow peaks and in dips. Those at the Fermi level are averaged over about 0.1 eV, so beside a steep edge they take in its tail.", "The rest of the states lies in shells that aren't named, such as most elements' outer s, or in no orbital, as between the atoms. Most metals' empty p shells aren't projected on, so their neighbours' counts and shares take in part of that weight.", "The empty d shell of Sr is projected on for the shares, and not for the counts.", "The d shell of Sr is wide enough to take in part of the neighbours' states, so its weight at the Fermi level can be too high.", "These states are calculated without spin–orbit coupling, which would split Ir 5d."], "structure": {"cell": {"a": 3.752, "c": 7.915}, "sites": [["Sr", "2e", 0, 0, 0.25], ["Ir", "2b", 0.5, 0.5, 0], ["N", "2c", 0, 0.5, 0]], "relaxed_in": "r²SCAN", "starting_structure": "a calculated one from the Alexandria database"}, "values": {"filled_shells": {"Ir 5d": {"electrons_per_atom": 7.7, "centre_eV": -2.51, "lower_mark_eV": -5.8, "upper_mark_eV": -0.9}, "N 2p": {"electrons_per_atom": 4.2, "centre_eV": -4.86, "lower_mark_eV": -7.3, "upper_mark_eV": -2.2}}, "states_at_the_fermi_level_per_eV_per_atom": 0.26, "mean_states_per_eV_per_atom_in_ranges_from_the_fermi_level": {"−1.5 to 0 eV": 0.52, "−0.3 to 0 eV": 0.27, "0 to 0.3 eV": 0.27, "0 to 1.5 eV": 0.26}, "shares_at_the_fermi_level_percent": {"Ir 5d": 53, "N 2p": 25, "Sr 4d": 15, "the rest": 6}, "states_at_the_fermi_level_per_eV_per_atom_of_its_element": {"Sr 4d": 0.12, "Ir 5d": 0.42, "N 2p": 0.19}}, "ground_state": {"method": "r²SCAN", "program": "our DFT code", "energy_above_hull_meV_per_atom": 0, "magnetic_order": "none"}, "notes_on_the_results": {"notes": ["Within 1.5 eV of the Fermi level the density of states, per eV and atom and averaged over about 0.1 eV, is highest (1.07) at the lower end of that range. Within 1.5 eV of the Fermi level it is lowest (0.21) at +1.30 eV."]}, "run_times": {"this_property": ["Our DFT code, r²SCAN single point with density of states, 2 runs (6 atoms, 500 k-points, 2,916-point k-mesh for the density of states): 30 to 31 s each on 4 vCPUs (AMD EPYC).", "Of these, the runs added for the analysis of the shells (methods run: r²SCAN) used 2.1 vCPU-minutes.", "Of these, the runs added for the analysis of the Fermi level (methods run: r²SCAN) used 2.0 vCPU-minutes.", "A calculation may also rest on runs that weren't added for it."]}}